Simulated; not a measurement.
{"property": "capture of carriers at a defect's level", "host": "Hf₀.₅Zr₀.₅O₂ in hafnia's polar orthorhombic form, with Hf and Zr in alternate (001) planes", "formula": "HfZrO4", "space_group": "Pc", "defect": "N on a site of O", "symbol": "N_O", "level": "(+1/0)", "series": ["Capture at the levels of N_O in Hf₀.₅Zr₀.₅O₂ in hafnia's polar orthorhombic form, with Hf and Zr in alternate (001) planes", "Capture at the (+1/0) level of N_O in Hf₀.₅Zr₀.₅O₂ in hafnia's polar orthorhombic form, with Hf and Zr in alternate (001) planes, alone and with a neighbouring defect", "Capture at the (+1/0) level of defects on a site of O in Hf₀.₅Zr₀.₅O₂ in hafnia's polar orthorhombic form, with Hf and Zr in alternate (001) planes", "Capture at the (+1/0) level of N on an anion's site, in several hosts"], "method": "Every value is calculated by DFT, and not measured, in our plane-wave PAW DFT code. Each is under its method's name: the screened hybrid HSE06; DD-r²SCAN, which is r²SCAN with a share of 1/ε∞ = 0.205 of unscreened exact exchange; the middle-range hybrid HISS; or plain r²SCAN, whose gap is too narrow. The cell has 144 sites, on r²SCAN's lattice, with one mean-value k-point and smooth cutoffs centred on 510 eV (HSE06 and HISS) and 540 eV (DD-r²SCAN and r²SCAN). Each charge's start came from a search of many sites, shapes and spins in r²SCAN and HSE06, on an earlier build. HSE06 relaxed those starts. To find two states that a downhill path joins, one charge's structure is then given the other charge and relaxed. Each method relaxed both states at those spins, and followed each along the line through the minima, with closed shells kept unpolarised. Lower electronic states were searched for at both minima's structures, and not at the other points. The points take a looser SCF tolerance than the default, which moved a test's energy by under 0.2 meV. Where the carrier leaves its orbital on the defect, the difference of the two curves is extended as a straight line. Levels have Kumagai and Oba's correction (Phys. Rev. B 89, 195205), and count from that method's own band edges. The ions beyond the cell are added, as a second vibration that a point charge displaces, to the relaxation energies, Huang–Rhys factors, light, barriers and cross-sections. Cross-sections follow Alkauskas, Yan and Van de Walle (Phys. Rev. B 90, 075202), on each method's anharmonic curves. All take HSE06's electron–phonon coupling with the bands within 26 meV of the edge, uncorrected for the cell's charge, and a point charge's Sommerfeld factor at HSE06's harmonic mean mass. That analysis is by our own code. There is no spin–orbit coupling, dispersion term, vibrational entropy or narrowing of the gap by vibrations.", "lab_check": {"result": "This kind missed most of the marks that were set before it was compared with measurements. Only its levels passed. The figures are HSE06's, mostly for Si, Ge and GaN, and no gate oxide or silicon nitride was checked.", "levels": "Passed in HSE06 and DD-r²SCAN, and missed in the other two. 55 of 57 were found, and missed by 0.13 eV on average (10% of the gap), and by up to 0.67. DD-r²SCAN's missed by 0.13, HISS's by 0.18 and r²SCAN's by 0.28. Differences within a host missed by 0.14 eV, which is 90% of their mean size, though those over 0.2 eV had the right sign in 93% of pairs. The only three in oxides (Ga₂O₃ and ZnO) were all about 0.4 eV too shallow (34 to 71% of their depth). HSE06's gaps of GaN and AlN are 8% too narrow, and the other hybrids' 5 to 16% too wide. Oxides' gaps may be further off.", "relaxation_energies": "Missed. 20 were too large by 0.17 eV on average (53% of the measured mean), as an offset and not a factor, and the other hybrids' were larger still. In GaN about 0.07 eV of that comes from how the measured ones are defined. Changes within a host were good to 28%, and those over 0.1 eV had the right sign in 96% of pairs. Ten phonon energies were 37% too low, largely as they leave out the ions beyond the cell.", "light": "Missed. All 16 energies were too low, by 0.45 eV on average (17%; DD-r²SCAN's missed by 12% and HISS's by 11%) and by up to 1.3 in ZnO, though changes over 0.2 eV within a host all had the right sign. Ten widths in GaN were within 11% on average, but their order was unreliable.", "cross_sections": "Missed badly. 30 of 44 got a value. The 16 that release under three times their relaxation energy were off by a median factor of 10, and by up to 10⁵. The other 14 were off by a median factor of about 6,000, and by up to 10¹⁰ or more, nearly all too low, as were all 7 at attractive centres.", "barriers": "Missed. The cross-sections' own had a value for only 11, which missed by 0.02 eV on average, or as much as their size. Of the 16 classical barriers on the curves, 8 were under 0.1 eV, and the rest were 0.12 to 2.3 eV. So a high barrier or a small cross-section here doesn't show that the real capture is slow."}, "known_error": "A random sample, of 69 levels of 25 defects, was repeated in HSE06 in a cell about twice as large, at one k-point. In gaps over 2 eV the levels moved by 0.3% of the gap on average, the relaxation energies by 1.5% of their mean and the barriers by 5% of theirs. In narrower gaps those were 1.3%, 7% and 27%, the last mostly in a few cases. Cross-sections typically moved under twofold, but at worst by over 10⁵ (in Ge). By the later, fuller set of those repeats, about one in nine distances between the minima, and one in seven Huang–Rhys factors, moved by 10% or more. Searching 26 crossings in all coordinates changed their barriers by about 20% of their mean, and lowered 5 by over 0.1 eV. In a small cell, VASP's HSE06 repeated 172 sums of the two relaxation energies to 0.3% of their mean in the wider gaps, and to 0.5% in the narrower. In one more it ended in another electronic state, and was 55% higher. A barrier that rests on an extended curve is rough. Searching 61 defects again, with three times the random moves, found a lower state at 7 of their 183 stable charges (4%).", "definitions": "Q is the mass-weighted distance along the straight line from the higher charge's minimum (x = 0) to the lower's (x = 1). A charge's relaxation energy is its energy at the other's structure above its own minimum. Its phonon energy is from the cell's curvature along Q about that minimum, and its Huang–Rhys factor counts the phonons in its relaxation. A barrier on the curves is the least classical energy at which the two states meet, with the carrier at its band's edge. Tunnelling or a crossing off the line can make a real activation energy far lower, and a repulsive centre's field adds to it. Marcus's is (released − λ)²/4λ, for the mean relaxation energy λ, where the two are within twofold. A capture is inverted if it releases more than the final charge's relaxation energy. Light's energies are vertical ones, between the level and that band's edge. They're given where they lie in the gap and both charges keep the carrier on the defect, and don't show that it glows. A width is at half height, for a Gaussian. It takes one vibration along the line for all those in the cell, and so is narrower than they would give wherever soft and stiff ones both take part. A cross-section is for direct capture by many phonons alone, into one final structure, and is the coefficient over √(3kT/m), with the density-of-states mass. It leaves out capture through excited or hydrogen-like states, other vibrations, Auger capture and light, so a real one can be far larger. The carrier is taken to be in its band, though many oxides trap holes by themselves. A host's atom between the sites, with an empty site beside it, has sometimes just swung aside by about 1 Å, with its bonds whole. A small v is a vacancy.", "notes_with_values_in_HSE06_unless_they_name_another_method": ["In this host HSE06 traps a hole with no defect, about 0.35 eV from its band's edge. So a defect binds one only by as much as its level is deeper than that.", "Some of these results are doubtful; see the notes after them."], "band_gap_eV": {"HSE06": 5.62, "DD-r²SCAN": 6.33, "HISS": 6.49, "r²SCAN": 4.47}, "level_above_valence_band_eV": {"HSE06": 1.89, "DD-r²SCAN": 2.0, "HISS": 2.32, "r²SCAN": 0.9}, "distance_between_the_minima_u½Å": {"HSE06": 6.13, "DD-r²SCAN": 6.09, "HISS": 6.17, "r²SCAN": 5.94}, "longest_move_of_an_atom_Å": {"HSE06": 0.84, "DD-r²SCAN": 0.84, "HISS": 0.86, "r²SCAN": 0.8}, "part_of_each_relaxation_energy_from_ions_beyond_the_cell_eV": 0.29, "states": [{"charge": 1, "net_spin_μB": 0, "structure_in_HSE06": "One N lies 0.39 Å from a 3-fold site of O, with 1 O at 1.50 Å, 2 Hf at 2.15 to 2.20 Å and 2 Zr at 2.27 to 2.90 Å. Of the host's other atoms, these have drawn apart: Hf–O from 2.14 to 3.13 Å.", "relaxation_energy_eV": {"HSE06": 2.2, "DD-r²SCAN": 2.16, "HISS": 2.46, "r²SCAN": 1.55}, "phonon_energy_meV": {"HSE06": 58, "DD-r²SCAN": 57, "HISS": 63, "r²SCAN": 52}, "Huang_Rhys_factor": {"HSE06": 36.0, "DD-r²SCAN": 36.0, "HISS": 38.0, "r²SCAN": 28.0}}, {"charge": 0, "net_spin_μB": 1, "structure_in_HSE06": "One N lies on a 3-fold site of O, with 2 Hf at 2.11 to 2.18 Å, 1 Zr at 2.20 Å and 2 O at 2.58 to 2.67 Å.", "relaxation_is_a_rough_one_from_an_extended_curve_in": "HSE06, DD-r²SCAN, HISS and r²SCAN", "relaxation_energy_eV": {"HSE06": 4.23, "DD-r²SCAN": 4.56, "HISS": 4.81, "r²SCAN": 4.04}, "phonon_energy_meV": {"HSE06": 37, "DD-r²SCAN": 37, "HISS": 39, "r²SCAN": 36}, "Huang_Rhys_factor": {"HSE06": 110.0, "DD-r²SCAN": 120.0, "HISS": 120.0, "r²SCAN": 110.0}}], "electron_capture": {"reaction": "N_O(+1) + e⁻ → N_O(0)", "centre": "attractive", "energy_released_eV": {"HSE06": 3.73, "DD-r²SCAN": 4.33, "HISS": 4.17, "r²SCAN": 3.57}, "barrier_rests_on_an_extended_curve_in": "HSE06, DD-r²SCAN, HISS and r²SCAN", "barrier_on_the_curves_eV": {"HSE06": 0.03, "DD-r²SCAN": 0.01, "HISS": 0.05, "r²SCAN": 0.03}, "Marcus's_barrier_eV": {"HSE06": 0.02, "HISS": 0.02}, "no_cross_section": "No usable electron–phonon coupling was obtained."}, "hole_capture": {"reaction": "N_O(0) + h⁺ → N_O(+1)", "centre": "neutral", "energy_released_eV": {"HSE06": 1.89, "DD-r²SCAN": 2.0, "HISS": 2.32, "r²SCAN": 0.9}, "barrier_on_the_curves_eV": {"HSE06": 0.05, "DD-r²SCAN": 0.01, "HISS": 0.01}, "Marcus's_barrier_eV": {"HSE06": 0.14, "HISS": 0.12}, "no_cross_section": "No usable electron–phonon coupling was obtained."}, "agreement_between_methods": {"the_level_lies": {"in the gap's lower half": "HSE06, DD-r²SCAN, HISS and r²SCAN"}, "the_lower_barrier_on_the_curves_is": {"neither, within 0.05 eV or both too high": "HSE06, DD-r²SCAN and HISS", "the electron's": "r²SCAN"}, "the_electron's_capture_is": {"not inverted": "HSE06, DD-r²SCAN, HISS and r²SCAN"}, "the_hole's_capture_is": {"not inverted": "HSE06, DD-r²SCAN, HISS and r²SCAN"}, "range_of_λ_among_the_hybrids_as_percent_of_its_mean": 12}, "atoms_in_HSE06": {"orbital_that_takes_the_carrier": "By Löwdin's projections at x = 0.5 and one k-point, which can make like atoms differ, it has 57% on N1 (mostly p) and 22% on O1 (mostly p), and 1% on the half of the atoms that is furthest from the defect.", "bonds_and_near_distances_that_change_most_Å_from_+1_to_0": ["O1–N1 1.505 → 2.671", "Hf3–O1 3.130 → 2.166", "Zr2–N1 2.899 → 3.197", "Hf2–O5 2.095 → 2.221", "Zr2–O6 2.151 → 2.270", "Hf3–O7 2.005 → 2.116"], "columns": "atom | place at x = 0, in Å from the defect's middle | move to x = 1, in Å | moments at x = 0 and 1, in μB | Bader charges likewise", "nearest_atoms": ["N1 | 0.00 0.00 0.00 | 0.31 0.16 0.08 | 0.00 0.72 | -1.02 -1.29", "O1 | -1.46 -0.36 -0.05 | -0.82 -0.11 0.14 | 0.00 0.04 | -0.96 -1.37", "Hf1 | 1.22 -1.57 0.81 | 0.03 0.01 0.02 | 0.00 0.03 | 2.75 2.73", "Hf2 | -1.40 1.43 0.92 | -0.04 -0.19 -0.10 | 0.00 0.02 | 2.72 2.75", "Zr1 | 0.85 1.18 -1.75 | 0.03 0.02 -0.02 | 0.00 0.02 | 2.72 2.70", "O2 | -0.34 2.62 -0.44 | -0.03 -0.03 -0.01 | 0.00 0.01 | -1.39 -1.39", "O3 | -0.36 -2.61 -0.49 | 0.00 0.13 0.05 | 0.00 0.03 | -1.37 -1.38", "O4 | -0.83 0.16 -2.60 | -0.05 0.03 0.13 | 0.00 0.02 | -1.35 -1.36", "Zr2 | -1.63 -1.54 -1.83 | -0.11 0.05 0.11 | 0.00 0.01 | 2.74 2.74", "O5 | -0.13 2.60 2.10 | -0.04 -0.05 -0.03 | 0.00 0.01 | -1.38 -1.39", "O6 | -0.14 -2.52 -3.02 | -0.02 0.03 0.03 | 0.00 0.00 | -1.38 -1.39", "Hf3 | -4.18 -1.58 0.90 | 0.14 0.09 -0.07 | 0.00 0.00 | 2.75 2.78", "O7 | -5.46 -2.53 2.12 | 0.04 0.04 -0.03 | 0.00 0.00 | -1.37 -1.39"]}, "curves_in_HSE06": {"columns": "x | Q in u½Å | the cell's energy in eV above its own minimum, of N_O(+1) | of N_O(0). Brackets mark a point that the curve leaves out, as one charge's electrons are changing their state there or before it, and a dash one that wasn't obtained.", "points": ["-0.31 | -1.91 | 2.675 | (6.279)", "-0.25 | -1.54 | 1.459 | (5.064)", "-0.18 | -1.11 | 0.633 | (4.239)", "-0.13 | -0.79 | 0.284 | (3.891)", "0.00 | 0.00 | 0.000 | (3.593)", "0.12 | 0.77 | 0.151 | 3.051", "0.25 | 1.53 | 0.467 | 2.246", "0.38 | 2.30 | 0.819 | 1.555", "0.50 | 3.06 | 1.139 | 1.020", "0.62 | 3.83 | 1.395 | 0.606", "0.75 | 4.60 | 1.587 | 0.291", "0.88 | 5.36 | 1.740 | 0.080", "1.00 | 6.13 | 1.910 | 0.000", "1.17 | 7.17 | 2.317 | 0.197", "1.29 | 7.89 | 2.858 | 0.649", "1.40 | 8.59 | 3.723 | 1.456", "1.50 | 9.22 | 4.969 | 2.666"]}, "host_crystal": {"primitive_cell_Å": ["0.0000 5.0511 0.0000", "-0.0077 0.0000 5.0781", "5.2654 0.0000 -0.0080"], "supercell_matrix": [[-2, 1, -1], [1, -2, -1], [-1, -2, 1]], "nearest_image_Å": 12.5, "means_over_directions_in_r²SCAN": {"optical_permittivity": 4.88, "static_permittivity": 23.6, "mean_longitudinal_optical_phonon_meV": 83}, "masses_of_one_band_and_valley_in_HSE06": {"electron": {"density_of_states": 1.8, "harmonic_mean": 1.8}, "hole": {"density_of_states": 2.5, "harmonic_mean": 1.7}}}, "notes_on_the_results": {"notes_with_values_in_HSE06_unless_they_name_another_method": ["At the other charge's structure N_O(+1) has a lower electronic state than the one whose values are given: by 0.43 eV in HSE06 (net spin 2 μB), 0.59 eV in DD-r²SCAN (net spin 2 μB), 0.61 eV in HISS (net spin 2 μB) and 0.38 eV in r²SCAN (net spin 2 μB).", "N_O(0) is never the lowest charge (a negative U), by at least 0.01 eV: +1 and -1 are equal at 1.88 eV from the valence band's edge.", "In HSE06, DD-r²SCAN, HISS and r²SCAN an atom moves by over 0.6 Å, so one straight vibration describes the change only roughly."]}, "run_times": ["HSE06 relaxation and search for lower electronic states in our DFT code, 3 runs (144 atoms): 27 to 44 s each on one H100.", "HSE06 in our DFT code: both charges' relaxations, the points of both curves, and the searches for lower electronic states (144 atoms): 428 s on one H100.", "HSE06 relaxation of the perfect supercell, and band edges in the primitive cell, in our DFT code (144 atoms): 24 s on one H200.", "DD-r²SCAN in our DFT code: both charges' relaxations, the points of both curves, and the searches for lower electronic states (144 atoms): 466 s on one H100.", "DD-r²SCAN relaxation of the perfect supercell, and band edges in the primitive cell, in our DFT code (144 atoms): 24 s on one H200.", "HISS in our DFT code: both charges' relaxations, the points of both curves, and the searches for lower electronic states (144 atoms): 418 s on one H100.", "HISS relaxation of the perfect supercell, and band edges in the primitive cell, in our DFT code (144 atoms): 34 s on one H200.", "r²SCAN in our DFT code: both charges' relaxations, the points of both curves, and the searches for lower electronic states (144 atoms): 1,128 s on 32 vCPUs (AMD EPYC 9755).", "r²SCAN relaxation of the perfect supercell, and band edges in the primitive cell, in our DFT code (144 atoms): 17 s on 32 vCPUs (AMD EPYC)."]}